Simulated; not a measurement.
{"formula": "VNi", "space_group": "Pmma", "property": "Bader charges", "method": {"name": "r²SCAN, with Bader's analysis of the density", "program": "our DFT code", "known_error": "In our tests on over 100 crystals, our DFT code's and VASP's mean charges of an element differed by 0.01 e in the median, and by about 0.3 e at most, in perchlorates, where our DFT code's match a calculation with all the electrons."}, "notes": ["A Bader charge is not an oxidation state: in a salt it's usually smaller, and in an alloy it also counts how the atoms share the space.", "Our own script averages the atoms' charges, and gives any maximum of the density on a bond between two like atoms of a non-metal or metalloid to those atoms.", "Electrons between the atoms, as in an electride, count as an atom's unless the density has a maximum there.", "The remaining notes are on the crystal's structure and ground state.", "r²SCAN can give a metal moments that are too large, or that the real one lacks, and can choose the wrong order."], "structure": {"cell": {"a": 4.173, "b": 2.503, "c": 4.512}, "sites": [["V", "2e", 0.25, 0, 0.1786], ["Ni", "2f", 0.25, 0.5, 0.6635]], "relaxed_in": "r²SCAN", "starting_structure": "a calculated one from the Alexandria database"}, "values": {"mean_charges_e": {"V": 0.86, "Ni": -0.86}, "mean_basin_volumes_Å3": {"V": 10.2, "Ni": 13.4}}, "ground_state": {"method": "r²SCAN", "program": "our DFT code", "energy_above_hull_meV_per_atom": 9, "magnetic_order": "antiferromagnetic"}, "notes_on_the_results": {"notes": ["The remaining notes are on the crystal's structure and ground state.", "The crystal's relaxation began in space group P2_1/m with 4 atoms in the primitive cell, and ended within 0.03 Å of the higher symmetry of space group Pmma."]}, "run_times": {"this_property": ["Our DFT code, r²SCAN single point with Bader charges (8 atoms, 2,240 k-points, spin-polarised): 92 s on 16 vCPUs (Intel Xeon)."]}}